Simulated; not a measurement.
{"formula": "Ti11Co4Pd9", "space_group": "Cmmm", "property": "orbital make-up of the electronic states", "method": {"name": "r²SCAN, with Löwdin's projections of the states", "program": "our DFT code", "known_error": "In our tests on 61 crystals, our DFT code and VASP agreed within 0.05 eV on a centre and 1 point on a share nine times in ten, but another choice of orbitals often changes a share by 10 to 60% of itself, and typically moves a centre by 0.1 eV, or by 0.3 for an early metal's d and 0.7 for a metal's p."}, "notes": ["Our DFT code projects the states on free atoms' orbitals, made orthogonal by Löwdin's method, and our own script averages over energy, so counts and shares are approximate.", "A shell's centre is the mean energy of the middle 80% of its filled states, over all its element's atoms, and its marks are the means around their 10% and 90% points. Its count includes its share of the bonds, so a formally empty shell has one too.", "Energies are from the Fermi level, and states are counted down to −12 eV, or −17 for Ti 3d. A shell may have gaps between its marks, so its centre is a mean and needn't be a level. Weight in a distant band can pull a mark far out, and the centre too.", "Densities of states are of both spins, and are converged to about 5%, except beside narrow peaks and in dips. Those at the Fermi level are averaged over about 0.1 eV, so beside a steep edge they take in its tail.", "The rest of the states lies in shells that aren't named, such as most elements' outer s, or in no orbital, as between the atoms. Most metals' empty p shells aren't projected on, so their neighbours' counts and shares take in part of that weight.", "The remaining notes are on the crystal's structure and ground state.", "r²SCAN puts the magnetic metals Cr, Fe and Co too low in energy beside many of their compounds, so one that has been made can seem unstable, most of all where that element is among its competing phases.", "r²SCAN can give a metal moments that are too large, or that the real one lacks, and can choose the wrong order."], "caution": "The crystal's structure or ground state is in some doubt; see the notes after the results.", "values": {"filled_shells": {"Ti 3d": {"electrons_per_atom": 2.8, "centre_eV": -2.1, "lower_mark_eV": -4.6, "upper_mark_eV": -0.3}, "Co 3d": {"electrons_per_atom": 7.9, "centre_eV": -2.17, "lower_mark_eV": -3.8, "upper_mark_eV": -1.2}, "Pd 4d": {"electrons_per_atom": 9.2, "centre_eV": -3.77, "lower_mark_eV": -5.0, "upper_mark_eV": -2.0}}, "states_at_the_fermi_level_per_eV_per_atom": 0.72, "mean_states_per_eV_per_atom_in_ranges_from_the_fermi_level": {"−1.5 to 0 eV": 0.76, "−0.3 to 0 eV": 0.75, "0 to 0.3 eV": 0.71, "0 to 1.5 eV": 1.06}, "shares_at_the_fermi_level_percent": {"Ti 3d": 62, "Pd 4d": 13, "Co 3d": 9, "the rest": 16}, "states_at_the_fermi_level_per_eV_per_atom_of_its_element": {"Ti 3d": 0.99, "Co 3d": 0.38, "Pd 4d": 0.25}}, "structure": {"cell": {"a": 13.059, "b": 18.744, "c": 2.864}, "sites": [["Ti", "2a", 0, 0, 0], ["Ti", "4g", 0.3089, 0, 0], ["Ti", "4i", 0, 0.1517, 0], ["Ti", "4i", 0, 0.3663, 0], ["Ti", "8p", 0.2475, 0.1716, 0], ["Co", "8q", 0.1462, 0.3978, 0.5], ["Pd", "2c", 0.5, 0, 0.5], ["Pd", "8q", 0.1063, 0.2542, 0.5], ["Pd", "8q", 0.1482, 0.0739, 0.5]], "relaxed_in": "r²SCAN", "starting_structure": "a calculated one from the Alexandria database"}, "ground_state": {"method": "r²SCAN", "program": "our DFT code", "energy_above_hull_meV_per_atom": 43, "magnetic_order": "ferromagnetic", "kind_of_order_is_decided_in_this_method": false}, "notes_on_the_results": {"notes": ["Within 1.5 eV of the Fermi level the density of states, per eV and atom and averaged over about 0.1 eV, is highest (1.38) at +0.70 eV. Within 1.5 eV of the Fermi level it is lowest (0.67) at −1.10 eV.", "The remaining notes are on the crystal's structure and ground state.", "The magnetic order is undecided, since the lowest states are too close to rank with confidence."]}, "run_times": {"this_property": ["Our DFT code, r²SCAN single point with density of states (24 atoms, 192 k-points, 828-point k-mesh for the density of states, spin-polarised): 11 min on 16 vCPUs (Intel Xeon)."]}}